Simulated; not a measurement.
{"formula": "Ca8Au2Bi", "space_group": "C2/m", "property": "electric field gradients and quadrupole couplings", "method": {"name": "r²SCAN", "program": "dft", "known_error": "These runs use's own PAW data, which differ from the ground state's."}, "notes": ["Spin–orbit coupling is left out, which can move the gradients at and beside Au and Bi. In our tests it moved some heavy elements' by next to nothing, and Bi's in Bi₂Se₃ by over half."], "caution": "Some of these results are doubtful; see the notes after them.", "values": {"sites": {"Ca1": {"Vzz_1e21_V_per_m2": 2.92, "asymmetry": 0.8, "isotope": "43Ca", "quadrupole_coupling_size_MHz": 2.88, "highest_NQR_line_MHz": 0.576}, "Ca2": {"Vzz_1e21_V_per_m2": 2.36, "asymmetry": 0.6, "isotope": "43Ca", "quadrupole_coupling_size_MHz": 2.32, "highest_NQR_line_MHz": 0.479}, "Ca3": {"Vzz_1e21_V_per_m2": -3.34, "asymmetry": 0.58, "isotope": "43Ca", "quadrupole_coupling_size_MHz": 3.29, "highest_NQR_line_MHz": 0.681}, "Au": {"Vzz_1e21_V_per_m2": 10.2, "asymmetry": 0.62, "isotope": "197Au", "quadrupole_coupling_size_MHz": 135, "highest_NQR_line_MHz": 71.5}, "Bi": {"Vzz_1e21_V_per_m2": 29.2, "asymmetry": 0.69, "Vzz_axis": "along c", "isotope": "209Bi", "quadrupole_coupling_size_MHz": 297, "highest_NQR_line_MHz": 47.6}}}, "structure": {"cell": {"a": 9.381, "b": 13.939, "c": 5.661, "beta": 103.96}, "sites": [["Ca", "4g", 0, 0.2421, 0], ["Ca", "4i", 0.3826, 0, 0.2009], ["Ca", "8j", 0.1998, 0.1336, 0.5882], ["Au", "4h", 0, 0.3143, 0.5], ["Bi", "2a", 0, 0, 0]], "relaxed_in": "r²SCAN", "starting_structure": "a calculated one from the Alexandria database"}, "ground_state": {"method": "r²SCAN", "program": "dft", "energy_above_hull_meV_per_atom": 88, "magnetic_order": "none"}, "notes_on_the_results": {"notes": ["The gradients are for atoms at rest. Vzz is the tensor's principal value of largest size. A coupling is the size of eQVzz/h, for the isotope's tabulated quadrupole moment Q (Stone, IAEA, INDC(NDS)-0833, 2021, and for Bi arXiv:2503.19488). A site's number counts its element's sites in the structure's order.", "By Löwdin's projections in the DFT code, Bi's p orbital along the axis of Vzz holds 1.35 electrons, and the two across it 1.43 each on average. These counts move charge from anions to cations, so they compare only between sites with like neighbours, and to about 0.03 electron. In our tests an imbalance of under 0.2 electron followed the gradient poorly.", "The gradient at Au is less sure than the known error says. Those of linear gold(I) were 11 to 38% too small, and those of square-planar gold(III) up to 1.9 mm/s off, most of all where the measured one is near zero.", "At Ca1, Ca2, Ca3 and Au, a coarser mesh of k-points may change the gradient by up to a quarter, or by 0.04 × 10²¹ V/m² where it is small."]}, "run_times": {"this_property": ["r²SCAN single point with electric field gradients (11 atoms, 588 k-points): 3.0 min on 4 vCPUs (Intel Xeon).", "r²SCAN single point with electric field gradients on a coarser k-mesh as a check (11 atoms, 270 k-points): 81 s on 4 vCPUs (Intel Xeon).", "r²SCAN single point (11 atoms, 270 k-points): 24 s on 16 vCPUs (AMD EPYC).", "Together these used 24 vCPU-minutes."]}}